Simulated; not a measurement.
{"reaction": "Ir(iPr-amd)(cod) + NH3 → Ir(NH2)(cod) + HiPr-amd", "what": "Exchange of iPr-amd in (1,5-cyclooctadiene)(N,N'-diisopropylacetamidinato)iridium with NH3, in the gas", "ligands": {"iPr-amd": "N,N'-diisopropylacetamidinato", "cod": "1,5-cyclooctadiene", "NH2": "amido"}, "about": "Each species is calculated as one uncharged molecule in vacuum, in its lowest form found, whatever its form in a real solid, liquid or vapour. Molecules are chosen to fill series, and some have never been made.", "series": ["Exchange of X in Ir(cod)X with NH3, in the gas"], "method": {"program": "The DFT code, in Gaussian basis sets, with all electrons and scalar relativity (X2C).", "structures": "Shapes, conformers and spins were searched with the learned potential OrbMol-v2. The lowest few of each spin were then relaxed in PBE0-D3(BJ), which also gave the harmonic vibrations. That used x2c-TZVPPall on C and H, and the energies' basis on other atoms.", "energies": "Single points on those structures, each with a search for lower electronic states, in x2c-TZVPPall (quadruple zeta from K on) with added diffuse functions, and with no counterpoise correction. Open shells are unrestricted, and so is a singlet where that lowers it. Each species has the spin that is lowest in ωB97M-V, which is the main method. ωB97M(2) is a double hybrid. Its second-order term can fail badly for a partly filled d shell, above all in the first row.", "thermal_terms": "An ideal gas at 1 bar, of rigid rotors with PBE0-D3(BJ)'s unscaled harmonic vibrations. The entropy of modes under about 100 cm⁻¹ is damped by Grimme's formula. Only one conformer counts, so entropies and free energies of floppy molecules are rough. All the methods share these terms, and the spin–orbit shift.", "charges_and_bond_orders": "Intrinsic charges and spin populations come from the DFT code's own form of intrinsic atomic orbitals, and bond orders are Wiberg–Mayer indices in similar orbitals.", "spin_orbit_coupling": "Its shift is that of self-consistent two-component PBE0, in a triple-zeta basis with spin–orbit core potentials on heavy atoms. A light degenerate radical has its first-order lowering instead, and a free F, Cl or Br atom has its hydride's shift plus that lowering (an atom's from the DFT code's built-in PBE atom)."}, "check_against_measurements": "This reaction counts as unchecked, as the check had too few cases like it. On 30 measured exchange enthalpies (nearly all the mean, per ligand, of replacing all of a centre's halides, methyls or hydrides with HF or water), ωB97M-V is off by a mean of 5 kJ/mol (11%), and passes the marks that were set beforehand.", "check_of_the_search": "Of 139 random reactions that were searched again, with 2.5 times the effort and other random starts, 0 of 263 species and 2 of 32 saddles came out over 4 kJ/mol lower. The largest fall in a barrier was 41 kJ/mol (13%). The reaction enthalpies moved by a mean of 0.1 kJ/mol (0.04%). That leaves out 1 whose repeat hadn't ended.", "doubts": ["Some of these results are doubtful; see the notes after them."], "products_less_reactants": {"enthalpy_at_298_K_kJ_per_mol": {"ωB97M-V": 159.6, "PBE0-D3(BJ)": 153.0, "r²SCAN-D4": 149.5, "ωB97M(2)": 173.5}, "agreement": "The 4 values agree on its sign. They span 24 kJ/mol, or 15% of ωB97M-V's.", "its_parts_kJ_per_mol": {"ωB97M-V electronic energy": 163.2, "spin–orbit shift": -1.5, "PBE0-D3(BJ) zero-point energy": 0.8, "heating to 298 K": -2.8}, "PBE0-D3(BJ)_entropy_at_298_K_J_per_mol_K": 71, "ωB97M-V_Gibbs_energy_at_1_bar_kJ_per_mol": {"298 K": 138, "500 K": 123, "700 K": 107}, "D3(BJ)_dispersion's_part_of_PBE0's_value_kJ_per_mol": 27.7}, "barrier": {"path": "One step, in the reactant's spin, in which one molecule of the co-reactant binds to the centre, and passes a hydrogen to the leaving ligand's donor atom. No other mechanism was searched, and one may be faster. Any complex of the two reactants isn't calculated here. Where a Lewis acid meets a base such as NH3 or H2O, the barrier from their complex can be higher by 100 kJ/mol or more.", "search": "It's the lowest found in 40 tries with the learned potential OrbMol-v2, refined in PBE0-D3(BJ). Only the potential's own saddle, which lies close by, was followed downhill to both sides.", "check_against_measurements": "This kind of step is unchecked, as the check had no such case. A check on 9 measured activation energies (of β-hydride elimination from alkyls of B, Al and Ga, and of the decay of SiH4, Si2H6 and GeH4) missed its marks, as only 5 gave a saddle in PBE0. With ωB97M-V added for such saddles, 9 of the same cases give one, and ωB97M-V is off by a mean of 10 kJ/mol (6.3%), and most on Si2H6, whose saddle lies under its products. Its changes between like molecules are 83% off, and too few are clear for a verdict.", "notes": ["In enthalpy the saddle lies below the separate products, so parting those takes more than this barrier."], "from_the_separate_reactants_to_the_saddle_without_tunnelling": {"enthalpy_at_298_K_kJ_per_mol": {"ωB97M-V": 11.5, "PBE0-D3(BJ)": 0.9, "r²SCAN-D4": -3.5, "ωB97M(2)": 12.4}, "agreement": "The 4 values leave its sign open, as at least one is within 4 kJ/mol of zero. They span 16 kJ/mol, or 138% of ωB97M-V's.", "its_parts_kJ_per_mol": {"ωB97M-V electronic energy": 17.4, "spin–orbit shift": -0.2, "PBE0-D3(BJ) zero-point energy": 0.2, "heating to 298 K": -5.9}, "PBE0-D3(BJ)_entropy_at_298_K_J_per_mol_K": -165, "ωB97M-V_Gibbs_energy_at_1_bar_kJ_per_mol": {"298 K": 61, "500 K": 94, "700 K": 127}, "D3(BJ)_dispersion's_part_of_PBE0's_value_kJ_per_mol": -12.7}, "saddle_in_PBE0-D3(BJ)": {"imaginary_wavenumber_cm⁻¹": 1117, "breaking": [{"bond": "N–H", "length_Å": 1.267, "order": 0.46}, {"bond": "Ir–N", "length_Å": 3.099, "order": 0.0}], "forming": [{"bond": "N–H", "length_Å": 1.295, "order": 0.42}, {"bond": "Ir–N", "length_Å": 2.067, "order": 0.48}], "moving_hydrogen's_intrinsic_charge_e": 0.29, "centre's_intrinsic_charge_e": 0.67, "atoms_Å": "Ir 0.000 0.000 0.000; C -2.367 -4.301 0.824; C -0.925 -4.354 0.331; C -0.873 -4.819 -1.117; N -0.302 -3.057 0.416; C 0.300 -2.590 1.491; C 0.507 -3.497 2.678; N 0.732 -1.331 1.503; C 1.706 -0.935 2.516; C 2.776 -0.051 1.892; C 1.076 -0.278 3.740; H -2.846 -5.281 0.753; H -2.420 -3.968 1.862; H -2.936 -3.591 0.220; H -0.380 -5.096 0.930; H -1.408 -4.115 -1.759; H 0.157 -4.882 -1.470; H -1.337 -5.800 -1.227; H 0.681 -2.950 3.599; H 1.359 -4.161 2.507; H -0.368 -4.127 2.824; H 2.229 -1.832 2.865; H 2.336 0.843 1.448; H 3.509 0.253 2.642; H 3.298 -0.589 1.098; H 0.321 -0.925 4.190; H 0.590 0.662 3.487; H 1.839 -0.071 4.495; C 0.147 2.806 -1.079; C -0.345 3.031 0.351; C -0.265 1.754 1.165; C -1.349 0.868 1.348; C -2.704 1.038 0.711; C -2.605 1.367 -0.782; C -1.370 0.739 -1.397; C -0.131 1.403 -1.548; H -0.287 3.544 -1.766; H 1.230 2.955 -1.113; H 0.263 3.802 0.830; H -1.367 3.415 0.355; H 0.474 1.793 1.958; H -1.364 0.286 2.267; H -3.244 0.096 0.834; H -3.291 1.801 1.239; H -2.594 2.446 -0.944; H -3.493 0.996 -1.297; H -1.585 -0.056 -2.110; H 0.500 1.082 -2.376; N 0.632 -1.468 -1.310; H 0.069 -2.365 -0.615; H 0.353 -1.362 -2.277; H 1.630 -1.641 -1.291"}}, "rates": {"method": "Transition-state theory for this one path, with no tunnelling or recrossing, for a free precursor molecule in 100 Pa of the co-reactant. It's capped where the step or its reverse would outrun the collisions of hard spheres 5 Å across. Where the two bind by over about 90 kJ/mol, most of the precursor can be held as their complex, and reacts more slowly than this. It's the forward rate alone, in the high-pressure limit, so a small molecule at a reactor's pressure can be far slower, and a surface far faster. The rates aren't checked against measurements, and an error of 10 kJ/mol changes one 8-fold at 300 °C. The methods share their entropies, whose error can be tenfold too, and isn't in the spread.", "200 °C": {"log10_of_the_rate_per_s": {"ωB97M-V": -7.2, "PBE0-D3(BJ)": -6.5, "r²SCAN-D4": -6.1, "ωB97M(2)": -8.8}, "spread_across_methods_in_powers_of_ten": 2.6, "in_ωB97M-V": {"set_by": "the products' parting", "ΔH_kJ_per_mol": 159, "log10_of_the_prefactor_of_exp(−ΔH/RT)_per_s": 10.4}}, "300 °C": {"log10_of_the_rate_per_s": {"ωB97M-V": -4.1, "PBE0-D3(BJ)": -3.5, "r²SCAN-D4": -3.2, "ωB97M(2)": -5.4}, "spread_across_methods_in_powers_of_ten": 2.2, "in_ωB97M-V": {"set_by": "the products' parting", "ΔH_kJ_per_mol": 159, "log10_of_the_prefactor_of_exp(−ΔH/RT)_per_s": 10.4}}, "400 °C": {"log10_of_the_rate_per_s": {"ωB97M-V": -2.0, "PBE0-D3(BJ)": -1.5, "r²SCAN-D4": -1.2, "ωB97M(2)": -3.1}, "spread_across_methods_in_powers_of_ten": 1.9, "in_ωB97M-V": {"set_by": "the products' parting", "ΔH_kJ_per_mol": 159, "log10_of_the_prefactor_of_exp(−ΔH/RT)_per_s": 10.4}}}, "species": [{"species": "Ir(iPr-amd)(cod)", "name": "(1,5-cyclooctadiene)(N,N'-diisopropylacetamidinato)iridium", "formula": "C16H29IrN2", "spin": "singlet", "spins_tried": ["singlet", "triplet"], "starts_relaxed": {"by the learned potential": 58, "by DFT, until clearly higher": 2}, "in_PBE0-D3(BJ)": {"bonds_to_the_centre": [{"ligand": "iPr-amd", "count": 1, "binds": "by 2 of its 2 possible donor atoms", "distances_Å": {"Ir–N": [2.084, 2.086]}, "sum_of_those_bonds'_orders": 0.87, "ligand's_intrinsic_charge_e": -0.33}, {"ligand": "cod", "count": 1, "binds": "by 4 of its 4 possible donor atoms", "distances_Å": {"Ir–C": [2.088, 2.094, 2.105, 2.116]}, "sum_of_those_bonds'_orders": 2.3, "ligand's_intrinsic_charge_e": -0.33}], "angles_degrees": {"N–Ir–N": [63], "N–Ir–cod": [148, 149]}, "centre's_charge_e": {"intrinsic": 0.66, "Bader": 0.7}, "dipole_moment_D": 2.47, "highest_filled_level_eV": -5.33, "orbital_gap_eV": 4.67, "zero_point_energy_kJ_per_mol": 1124.8, "entropy_at_298_K_J_per_mol_K": 620, "strongest_harmonic_infrared_bands_[cm⁻¹,km/mol]": [[1546, 175], [1569, 235], [3018, 104], [3066, 105], [3128, 109]], "atoms_Å": "Ir 0.000 0.000 0.000; C -1.549 -3.059 -1.508; C -0.164 -3.204 -0.904; C 0.894 -3.361 -1.989; N 0.125 -2.080 -0.045; C 0.972 -2.115 0.973; C 1.720 -3.322 1.441; N 1.076 -0.916 1.534; C 2.108 -0.594 2.492; C 3.410 -0.206 1.799; C 1.643 0.510 3.425; H -1.816 -3.957 -2.069; H -2.295 -2.900 -0.728; H -1.586 -2.211 -2.193; H -0.173 -4.119 -0.298; H 0.944 -2.455 -2.597; H 1.882 -3.524 -1.555; H 0.664 -4.203 -2.645; H 1.580 -3.459 2.514; H 2.789 -3.195 1.265; H 1.394 -4.223 0.928; H 2.303 -1.482 3.107; H 3.248 0.667 1.164; H 4.187 0.036 2.528; H 3.778 -1.013 1.163; H 0.686 0.254 3.880; H 1.524 1.448 2.879; H 2.375 0.676 4.217; C 0.379 1.677 -2.457; C 0.578 2.694 -1.328; C 0.622 2.011 0.025; C -0.516 1.844 0.849; C -1.909 2.282 0.484; C -2.301 1.819 -0.921; C -1.606 0.522 -1.274; C -0.392 0.466 -1.997; H -0.106 2.145 -3.324; H 1.356 1.331 -2.801; H 1.510 3.240 -1.489; H -0.214 3.446 -1.339; H 1.583 2.075 0.530; H -0.347 1.788 1.921; H -2.593 1.839 1.211; H -2.015 3.370 0.583; H -2.062 2.585 -1.662; H -3.382 1.678 -0.973; H -2.268 -0.335 -1.355; H -0.223 -0.417 -2.610"}}, {"species": "NH3", "name": "ammonia", "formula": "H3N", "smiles": "N", "spin": "singlet"}, {"species": "Ir(NH2)(cod)", "name": "amido(1,5-cyclooctadiene)iridium", "formula": "C8H14IrN", "spin": "singlet", "spins_tried": ["singlet", "triplet"], "starts_relaxed": {"by the learned potential": 54, "by DFT, until clearly higher": 3}, "in_PBE0-D3(BJ)": {"bonds_to_the_centre": [{"ligand": "NH2", "count": 1, "distances_Å": {"Ir–N": 1.942}, "bond_order": 0.75, "relaxed_force_constant_N_per_m": 322, "ligand's_intrinsic_charge_e": -0.43}, {"ligand": "cod", "count": 1, "binds": "by 4 of its 4 possible donor atoms", "distances_Å": {"Ir–C": [2.025, 2.054, 2.112, 2.118]}, "sum_of_those_bonds'_orders": 2.54, "ligand's_intrinsic_charge_e": -0.28}], "angles_degrees": {"N–Ir–cod": [147]}, "centre's_charge_e": {"intrinsic": 0.71, "Bader": 0.63}, "dipole_moment_D": 0.82, "highest_filled_level_eV": -5.69, "orbital_gap_eV": 4.22, "zero_point_energy_kJ_per_mol": 546.7, "entropy_at_298_K_J_per_mol_K": 417, "strongest_harmonic_infrared_bands_[cm⁻¹,km/mol]": [[637, 81], [3020, 89], [3063, 76], [3099, 68], [3126, 65]], "atoms_Å": "Ir 0.000 0.000 0.000; N -0.711 -1.669 0.693; H -0.230 -2.559 0.716; H -1.339 -1.631 1.488; C 2.231 -0.423 -1.859; C 1.655 0.913 -2.353; C 0.356 1.273 -1.654; C 0.330 2.035 -0.462; C 1.542 2.634 0.211; C 2.596 1.566 0.489; C 1.939 0.205 0.648; C 1.834 -0.738 -0.440; H 3.324 -0.436 -1.959; H 1.857 -1.233 -2.489; H 1.485 0.855 -3.429; H 2.380 1.718 -2.207; H -0.519 1.322 -2.298; H -0.600 2.573 -0.269; H 1.212 3.066 1.159; H 1.960 3.462 -0.375; H 3.333 1.523 -0.316; H 3.154 1.811 1.394; H 2.043 -0.231 1.640; H 1.917 -1.795 -0.184"}}, {"species": "HiPr-amd", "name": "N,N'-diisopropylacetamidine", "formula": "C8H18N2", "smiles": "CC(=NC(C)C)NC(C)C", "spin": "singlet"}], "notes_on_the_results": {"doubts": ["By the learned potential, Ir(NH2)(cod) has a rearranged form, with 1 C–H bond broken, that is about 12 kJ/mol lower. The values are for the intact form."]}, "run_times": ["search over shapes, conformers and spins, with the learned potential OrbMol-v2, 4 runs (4 to 48 atoms): 11 to 897 s each on 4 vCPUs (AMD EPYC).", "PBE0-D3(BJ) relaxations and vibrations, in the DFT code (48 atoms): 835 s on 32 vCPUs (AMD EPYC).", "single points in four functionals, with PBE0's charges and bond orders, in the DFT code, 2 runs (48 to 52 atoms): 505 to 535 s each on 32 vCPUs (AMD EPYC).", "PBE0-D3(BJ) relaxations and vibrations, in the DFT code (4 atoms): 7 s on 4 vCPUs (AMD EPYC).", "single points in four functionals, with PBE0's charges and bond orders, in the DFT code (4 atoms): 15 s on 4 vCPUs (AMD EPYC).", "PBE0-D3(BJ) relaxations and vibrations, in the DFT code, 2 runs (24 to 28 atoms): 95 to 476 s each on 16 vCPUs (AMD EPYC).", "single points in four functionals, with PBE0's charges and bond orders, in the DFT code, 2 runs (24 to 28 atoms): 60 to 448 s each on 16 vCPUs (AMD EPYC).", "PBE0 single points without and with spin–orbit coupling, in the DFT code, 2 runs (48 to 52 atoms): 73 to 77 s each on 16 vCPUs (AMD EPYC).", "PBE0 single points without and with spin–orbit coupling, in the DFT code (4 atoms): 3 s on 4 vCPUs (AMD EPYC).", "PBE0 single points without and with spin–orbit coupling, in the DFT code, 2 runs (24 to 28 atoms): 14 to 25 s each on 8 vCPUs (AMD EPYC).", "search for the saddle point, with the learned potential OrbMol-v2 (52 atoms): 2,591 s on 4 vCPUs (AMD EPYC).", "PBE0-D3(BJ) saddle search and vibrations, in the DFT code (52 atoms): 738 s on 32 vCPUs (AMD EPYC)."]}